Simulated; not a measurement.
{"formula": "Ti6AlBi", "space_group": "Amm2", "property": "magnetic ground state among collinear orders", "method": {"name": "r²SCAN", "program": "dft", "known_error": "On metals with no moment on V to Ni or in an f shell in our tests, it told rightly whether a magnet has a net moment or is an antiferromagnet in 4 of 7, gave moments to 7 of 18 that have no magnetic order, and made weak magnets' moments several times too large. Its competing phases and elements may have used any of our builds. Put on one zero, their energies agreed within 0.13 meV per atom in nine of ten, but about one magnetic run in fifty ended in another state."}, "notes": ["The moments are spins alone, and a site's is that within a sphere whose radius is about 0.4 of its atom's shortest bond.", "A label such as Ti1 counts that element's sites, in the structure's order.", "The values with spin–orbit coupling rest on a further run, with no atom moved and the spins started along c. All the others leave it out.", "r²SCAN can give a metal moments that are too large, or that the real one lacks, and can choose the wrong order."], "caution": "Some of these results are doubtful; see the notes after them.", "structure": {"cell": {"a": 4.723, "b": 6.218, "c": 9.686}, "sites": [["Ti", "2a", 0, 0, 0], ["Ti", "2b", 0.5, 0, 0.2595], ["Ti", "4d", 0, 0.2386, 0.719], ["Ti", "4e", 0.5, 0.2227, 0.5352], ["Al", "2a", 0, 0, 0.458], ["Bi", "2b", 0.5, 0, 0.8011]], "relaxed_in": "r²SCAN", "starting_structure": "a calculated one from the Alexandria database"}, "values": {"magnetic_order": "antiferromagnetic", "kind_of_order_is_decided_in_this_method": true, "net_moment_μB_per_formula_unit": 0.0, "site_moments_μB": {"Ti1": [0.79, -0.79], "Ti2": [0.68, -0.68], "Ti3": [0.19, -0.19], "Ti4": [0.2, -0.2]}, "with_spin_orbit": {"sizes_of_spin_moments_μB": {"Ti": {"from": 0.19, "to": 0.79}}}, "without_it_on_the_same_k_points": {"sizes_of_spin_moments_μB": {"Ti": {"from": 0.19, "to": 0.79}}}, "list_of_orders": [{"order": "the ground state's order (spins opposed in all of the Ti2–Ti4 pairs at 2.77 Å, none of the Ti2–Ti3 pairs at 2.91 Å, all of the Ti1–Ti4 pairs at 2.95 Å, none of the Ti1–Ti2 pairs at 3.42 Å, none of the Ti1–Ti1 pairs at 4.73 Å and none of the Ti2–Ti2 pairs at 4.73 Å)", "energy_meV_per_magnetic_atom": -3.6}, {"order": "spins opposed in all of the Ti2–Ti4 pairs at 2.77 Å, none of the Ti2–Ti3 pairs at 2.91 Å and none of the Ti2–Ti2 pairs at 4.73 Å (0.2 to 0.6 μB on only 5/6 of the Ti)", "energy_meV_per_magnetic_atom": 0}, {"order": "spins opposed in none of the Ti2–Ti4 pairs at 2.77 Å, all of the Ti2–Ti3 pairs at 2.91 Å, all of the Ti1–Ti4 pairs at 2.95 Å, all of the Ti1–Ti2 pairs at 3.42 Å, none of the Ti1–Ti1 pairs at 4.73 Å and none of the Ti2–Ti2 pairs at 4.73 Å", "energy_meV_per_magnetic_atom": 4.0}]}, "ground_state": {"method": "r²SCAN", "program": "dft", "energy_above_hull_meV_per_atom": 33}, "notes_on_the_results": {"notes": ["By their coarse meshes of k-points, the list's energies can be several meV off.", "Spins are parallel out to 3.45 Å, and opposed in all of the Ti1–Ti2 pairs at 4.55 Å and in none of the Ti1–Ti1 pairs at 4.72 Å. That leaves out the Ti atoms with smaller moments. The spins form alternating (010) layers, 3.1 Å apart.", "This is the lowest state found from 22 collinear starts. The list's distances and energies, per magnetic atom, are from rougher runs with fewer k-points, on the structure relaxed from parallel spins. With the two compared states relaxed and with the full k-points, this state lies 5.7 meV per magnetic atom below the state that parallel spins led to. Some spins of a parallel start turned over by themselves, so there is no relaxed parallel state to compare with. The list leaves out further states, from +23 up. The atoms that count as magnetic here are 1/3 of the Ti."]}}